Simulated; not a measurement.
{"formula": "NaLi2Sc3S6", "space_group": "C2/m", "property": "electric field gradients and quadrupole couplings", "method": {"name": "r²SCAN", "program": "dft", "known_error": "In our tests on 74 crystals, 83 quadrupole couplings of various elements lay typically 10% from the measured ones, and within 25% four times in five, though small ones can be far off."}, "notes": ["The gradients are for atoms at rest. Vzz is the tensor's principal value of largest size. A coupling is the size of eQVzz/h, for the isotope's tabulated quadrupole moment Q (Stone, IAEA, INDC(NDS)-0833, 2021). A site's number counts its element's sites in the structure's order.", "The remaining notes are on the crystal's structure and ground state.", "The gap in r²SCAN is typically 20 to 30% too narrow, by our tests."], "caution": "Some of these results are doubtful; see the notes after them.", "structure": {"cell": {"a": 16.499, "b": 3.72, "c": 7.589, "beta": 104.89}, "sites": [["Na", "2a", 0, 0, 0], ["Li", "4i", 0.331, 0, 0.6627], ["Sc", "2c", 0, 0, 0.5], ["Sc", "4i", 0.3328, 0, 0.1683], ["S", "4i", 0.1637, 0, 0.5908], ["S", "4i", 0.1725, 0, 0.075], ["S", "4i", 0.4958, 0, 0.2655]], "relaxed_in": "r²SCAN", "starting_structure": "a calculated one from the Alexandria database"}, "values": {"sites": {"Na": {"Vzz_1e21_V_per_m2": -0.115, "asymmetry": 0.34, "Vzz_axis": "at 50° to its shortest bond (to S)", "isotope": "23Na", "quadrupole_coupling_size_MHz": 0.29, "highest_NQR_line_MHz": 0.148}, "Li": {"Vzz_1e21_V_per_m2": -0.007, "asymmetry": 0.74, "isotope": "7Li", "quadrupole_coupling_size_MHz": 0.0063, "highest_NQR_line_MHz": 0.0034}, "Sc1": {"Vzz_1e21_V_per_m2": 1.08, "asymmetry": 0.32, "isotope": "45Sc", "quadrupole_coupling_size_MHz": 5.77, "highest_NQR_line_MHz": 1.22}, "Sc2": {"Vzz_1e21_V_per_m2": -0.57, "asymmetry": 0.07, "isotope": "45Sc", "quadrupole_coupling_size_MHz": 3.06, "highest_NQR_line_MHz": 0.655}, "S1": {"Vzz_1e21_V_per_m2": -0.047, "asymmetry": 0.87, "isotope": "33S", "quadrupole_coupling_size_MHz": 0.078, "highest_NQR_line_MHz": 0.044}, "S2": {"Vzz_1e21_V_per_m2": -1.04, "asymmetry": 0.09, "isotope": "33S", "quadrupole_coupling_size_MHz": 1.75, "highest_NQR_line_MHz": 0.877}, "S3": {"Vzz_1e21_V_per_m2": 1.04, "asymmetry": 0.73, "isotope": "33S", "quadrupole_coupling_size_MHz": 1.74, "highest_NQR_line_MHz": 0.944}}}, "ground_state": {"method": "r²SCAN", "program": "dft", "energy_above_hull_meV_per_atom": 10, "magnetic_order": "none"}, "notes_on_the_results": {"notes": ["Where the asymmetry is near 1, Vzz's sign and axis say little."]}, "run_times": {"this_property": ["r²SCAN single point with electric field gradients (12 atoms, 200 k-points): 39 s on 4 vCPUs (Intel Xeon)."]}}